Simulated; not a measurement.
{"material": "amorphous SiO₂/largely crystalline HfO₂ with an oxide layer of Ti", "family": "dipole layers between amorphous silica and largely crystalline hafnia", "design": {"dopant": "Ti", "codopant": null, "share": 50}, "added_cations_1e14_per_cm2": {"Ti": 7.26}, "method": "Learned potentials made this structure. NEP89 quenched the two films, and PET-MAD relaxed them, and then, with every mass set to 25 u, melted the middle of the stack at 5000 K, held it at 3200 K for 4.5 ps, cooled it to 1400 K in 9 ps and then to 100 K, and relaxed it. r²SCAN at 500 eV (PAW, Γ point, dipole correction) then relaxed it for up to 12 steps, towards 0.12 eV/Å. Atoms tagged 0 stayed where the potentials put them, and those tagged 2 moved as one body. The undoped stacks' and crystalline oxides' values were calculated beforehand in the DFT code, with the same PAW files. A threshold shift is the vacuum step of a blank, which is the same stack with a layer of HfO₂, less this stack's.", "check_against_measurements": "This method missed its check: for six elements, differences between mean shifts were 0.32 V off, where 0.25 was allowed and predicting no change gives 0.44. That supports a large change's direction, and not its size. The other quantities are unchecked. Measured with Ti alone, in other stacks: about +0.25 V for 1 nm of its oxide (Maeng et al., Applied Physics Letters 96, 082905, 2010).", "limits": "There is no silicon channel, gate metal or fixed charge, and the layer was put at the interface by hand. The potentials have no explicit long-range electrostatics. PET-MAD's energies favour large dipoles more than r²SCAN's do, so it probably exaggerates differences between layers. The slab's free faces can set its gap. The melt's height is fixed by an assumed volume for each oxide, which the added thickness mostly repeats.", "note": "This is one small glass. Its step scatters from glass to glass by 0.6 to 1.2 V, depending on the layer, so only the mean of many is a prediction. A state's shares are as the DFT code divides it among the atoms, and another division would give other shares.", "zero_of_the_shifts": "The blank only adds HfO₂ to HfO₂, which should shift nothing, yet its vacuum step lies 0.26 ± 0.05 V from that of the stack with no layer, for an unknown cause. So the zero of these shifts is unsure by about that much, and those from the blank were mostly more negative than the measured ones. This layer's mean shift is negative from the blank and positive from the stack with no layer, so the calculation doesn't show which way it moves a threshold.", "threshold_shift_of_all_cells_V": {"mean": -0.029, "standard_error": 0.062, "cells": 127, "mean_from_the_stack_with_no_layer": 0.234}, "r2SCAN": {"vacuum_step_hafnia_less_silica_eV": -1.985, "slab_gap_eV": 2.915, "highest_filled_state_shares": {"Si": 0.03, "O": 0.95, "Hf": 0.0, "Ti": 0.02}, "lowest_empty_state_shares": {"Si": 0.0, "O": 0.2, "Hf": 0.04, "Ti": 0.75}, "threshold_shift_V": 0.744, "largest_force_left_eV_per_angstrom": 0.122, "dopants": {"Ti": {"effective_coordination_number": 4.71, "oxygen_bond_angstrom": 1.888, "share_of_its_oxygens_on_Si": 0.41, "share_of_its_oxygens_on_Hf": 0.59}}, "Si_O_Si_bridges": 40, "oxygens_on_one_Si": 16, "O_O_bonds": 0}, "structure_from_the_learned_potentials": {"cell_angstrom": [10.5, 10.5, 29.0], "elements": "Si Si O O O O Si Si O Si Si Si O O Si O O O O O Si Si Si O Si Si O O Si Si O Si O O O O O Si Si O O O O O O O O O O O Si O Si O O O Si O O O Si O O O O O O O O Si Si O O O O O Hf Hf Hf O O O Hf O O O O O Hf O Hf O Hf O O O O Hf O O Hf O Hf Hf Hf O O Hf Hf O Hf O O O O O Hf O O O O O Hf Hf Hf O Hf O Hf O O O O O O Hf O O O O O Hf O Hf O O Ti O O O O O Ti O Ti O O O O Ti O Ti O Ti Ti O Ti O", "tags": "111011101000100000101010100111110001000011100110010010100101111001100101112111111212122221212121122212221112112222121112212121122211112222221121111111111111111111111111", "positions_angstrom": [[7.749, 0.196, 17.029], [8.279, 0.911, 9.255], [1.657, 5.64, 9.505], [2.651, 1.291, 7.271], [1.988, 1.507, 12.678], [9.735, 6.975, 13.567], [2.158, 10.388, 12.662], [8.625, 1.405, 6.162], [4.044, 7.828, 10.382], [2.862, 2.906, 7.202], [1.826, 6.92, 8.554], [10.411, 3.842, 6.112], [8.247, 5.655, 11.749], [6.499, 3.457, 7.435], [7.624, 4.631, 7.479], [4.256, 3.054, 6.28], [7.015, 5.874, 6.655], [8.949, 10.359, 5.739], [4.494, 1.298, 15.302], [7.37, 8.236, 5.613], [9.063, 1.351, 11.432], [3.783, 0.12, 7.309], [2.565, 4.388, 9.941], [3.461, 9.398, 6.278], [4.256, 10.199, 14.996], [7.291, 8.768, 8.82], [8.755, 1.414, 7.805], [3.386, 10.031, 13.645], [2.012, 4.493, 14.655], [7.517, 6.03, 10.278], [8.548, 0.465, 12.671], [4.559, 6.436, 11.061], [2.096, 7.242, 5.408], [6.136, 8.044, 7.93], [7.091, 1.838, 5.676], [4.74, 6.686, 12.624], [9.135, 4.276, 7.025], [0.604, 6.722, 5.896], [6.324, 7.329, 6.466], [3.176, 3.6, 8.66], [3.644, 5.122, 10.858], [10.423, 8.901, 16.107], [7.897, 2.011, 10.431], [7.843, 4.937, 9.043], [9.776, 2.42, 5.53], [7.708, 7.668, 9.988], [1.699, 8.321, 9.352], [1.421, 3.504, 6.695], [3.222, 7.095, 7.731], [3.523, 9.265, 16.093], [3.409, 7.758, 6.253], [8.639, 8.682, 7.86], [8.536, 5.935, 13.367], [4.869, 7.239, 5.744], [2.606, 9.953, 11.169], [10.0, 7.893, 5.631], [8.78, 8.806, 6.212], [10.102, 2.445, 12.012], [7.026, 10.352, 9.067], [8.016, 8.809, 14.373], [1.178, 2.809, 12.189], [5.931, 5.914, 10.415], [1.707, 3.304, 10.757], [5.224, 0.85, 7.084], [3.758, 9.966, 8.77], [7.166, 9.18, 17.016], [2.968, 6.636, 17.051], [0.204, 5.249, 5.275], [0.657, 6.54, 7.513], [3.055, 9.044, 9.924], [5.748, 2.313, 6.563], [9.543, 0.356, 10.182], [2.966, 3.844, 17.906], [8.168, 3.356, 16.687], [7.825, 2.497, 23.72], [7.113, 6.358, 14.077], [5.199, 5.421, 14.052], [4.384, 4.02, 19.633], [3.663, 7.869, 19.716], [4.126, 1.355, 17.89], [0.783, 9.705, 13.179], [2.575, 6.002, 23.713], [7.039, 7.653, 18.838], [10.266, 2.5, 23.662], [9.169, 0.206, 17.843], [7.827, 5.996, 23.715], [2.568, 9.501, 23.717], [10.22, 7.753, 21.706], [8.971, 7.749, 23.292], [8.909, 8.561, 19.222], [6.384, 9.497, 22.192], [0.927, 2.454, 20.092], [8.972, 0.746, 23.294], [6.47, 6.206, 20.053], [7.498, 4.244, 21.903], [1.434, 1.107, 17.492], [8.348, 4.656, 18.734], [3.718, 0.748, 23.292], [4.97, 0.747, 21.708], [7.5, 0.745, 21.906], [1.726, 5.651, 18.247], [4.971, 7.746, 21.706], [3.718, 7.75, 23.289], [3.721, 4.249, 23.294], [9.016, 0.15, 19.882], [3.545, 9.98, 19.778], [0.764, 5.526, 20.017], [1.135, 6.002, 22.186], [5.228, 0.743, 19.494], [5.135, 8.08, 18.523], [6.385, 5.996, 22.191], [7.499, 7.748, 21.904], [4.97, 4.248, 21.709], [10.222, 0.748, 21.707], [10.41, 6.608, 17.62], [10.267, 6.001, 23.66], [0.951, 2.694, 16.504], [6.16, 2.557, 20.066], [3.596, 2.269, 20.12], [2.248, 7.753, 21.898], [2.25, 0.752, 21.901], [0.546, 10.095, 19.687], [6.384, 2.494, 22.192], [9.133, 5.312, 16.78], [1.132, 9.502, 22.187], [7.659, 6.698, 16.954], [2.178, 1.006, 19.292], [10.263, 9.502, 23.662], [1.135, 2.501, 22.189], [2.573, 2.501, 23.718], [8.704, 2.197, 19.597], [3.227, 5.53, 14.595], [6.736, 9.793, 20.009], [10.221, 2.186, 15.084], [5.009, 9.497, 23.66], [8.972, 4.246, 23.29], [5.015, 2.497, 23.666], [5.017, 6.001, 23.666], [7.82, 9.498, 23.725], [2.249, 4.25, 21.903], [3.417, 5.812, 19.666], [9.983, 3.881, 19.751], [10.221, 4.247, 21.704], [0.089, 8.632, 18.066], [8.911, 4.745, 14.566], [5.854, 0.769, 13.062], [0.188, 8.398, 14.351], [5.319, 3.668, 15.442], [1.819, 7.864, 18.877], [1.384, 4.028, 13.245], [0.871, 4.844, 15.756], [5.578, 3.76, 17.994], [3.289, 7.475, 15.596], [7.289, 2.785, 13.7], [6.822, 7.97, 15.462], [2.616, 3.092, 15.408], [5.156, 7.04, 15.416], [6.792, 1.188, 17.948], [7.801, 0.876, 15.528], [7.28, 10.482, 13.875], [4.829, 3.732, 12.93], [5.468, 2.404, 13.871], [5.743, 9.5, 14.822], [7.287, 3.092, 18.465], [8.54, 2.854, 14.948], [1.747, 7.62, 14.589], [4.203, 2.821, 16.69], [0.191, 4.002, 17.872]]}, "structure_after_r2SCAN": {"cell_angstrom": [10.5, 10.5, 29.0], "elements": "Si Si O O O O Si Si O Si Si Si O O Si O O O O O Si Si Si O Si Si O O Si Si O Si O O O O O Si Si O O O O O O O O O O O Si O Si O O O Si O O O Si O O O O O O O O Si Si O O O O O Hf Hf Hf O O O Hf O O O O O Hf O Hf O Hf O O O O Hf O O Hf O Hf Hf Hf O O Hf Hf O Hf O O O O O Hf O O O O O Hf Hf Hf O Hf O Hf O O O O O O Hf O O O O O Hf O Hf O O Ti O O O O O Ti O Ti O O O O Ti O Ti O Ti Ti O Ti O", "tags": "111011101000100000101010100111110001000011100110010010100101111001100101112111111212122221212121122212221112112222121112212121122211112222221121111111111111111111111111", "positions_angstrom": [[7.474, 0.157, 16.772], [8.25, 0.932, 9.24], [1.635, 5.649, 9.508], [2.651, 1.291, 7.271], [1.756, 1.522, 12.653], [9.649, 6.896, 13.474], [1.971, 10.417, 12.525], [8.625, 1.405, 6.162], [3.93, 7.888, 10.396], [2.862, 2.906, 7.202], [1.826, 6.92, 8.554], [10.411, 3.842, 6.112], [8.075, 5.612, 11.727], [6.499, 3.457, 7.435], [7.624, 4.631, 7.479], [4.256, 3.054, 6.28], [7.015, 5.874, 6.655], [8.949, 10.359, 5.739], [4.474, 1.275, 14.959], [7.37, 8.236, 5.613], [9.006, 1.468, 11.375], [3.783, 0.12, 7.309], [2.559, 4.402, 9.922], [3.461, 9.398, 6.278], [4.158, 10.178, 14.725], [7.291, 8.768, 8.82], [8.755, 1.414, 7.805], [3.247, 10.025, 13.421], [1.966, 4.505, 14.557], [7.453, 6.043, 10.223], [8.593, 0.551, 12.631], [4.536, 6.489, 10.95], [2.096, 7.242, 5.408], [6.136, 8.044, 7.93], [7.091, 1.838, 5.676], [4.861, 6.711, 12.493], [9.135, 4.276, 7.025], [0.604, 6.722, 5.896], [6.324, 7.329, 6.466], [3.176, 3.6, 8.66], [3.618, 5.17, 10.831], [10.133, 8.916, 15.894], [7.804, 2.04, 10.384], [7.843, 4.937, 9.043], [9.776, 2.42, 5.53], [7.713, 7.682, 9.999], [1.633, 8.344, 9.287], [1.421, 3.504, 6.695], [3.222, 7.095, 7.731], [3.444, 9.284, 15.872], [3.409, 7.758, 6.253], [8.639, 8.682, 7.86], [8.448, 5.857, 13.32], [4.869, 7.239, 5.744], [2.415, 10.066, 11.021], [10.0, 7.893, 5.631], [8.78, 8.806, 6.212], [9.984, 2.635, 11.9], [7.026, 10.352, 9.067], [7.874, 8.734, 14.094], [1.069, 2.878, 12.13], [5.854, 6.001, 10.182], [1.717, 3.307, 10.733], [5.224, 0.85, 7.084], [3.758, 9.966, 8.77], [6.92, 9.141, 16.732], [2.885, 6.7, 17.12], [0.204, 5.249, 5.275], [0.657, 6.54, 7.513], [2.962, 9.089, 9.876], [5.748, 2.313, 6.563], [9.536, 0.454, 10.169], [2.465, 3.763, 17.692], [7.73, 3.246, 16.476], [7.202, 2.399, 23.439], [7.046, 6.263, 14.1], [5.117, 5.384, 13.896], [3.818, 3.885, 19.306], [3.215, 7.694, 19.244], [3.926, 1.312, 17.438], [0.647, 9.646, 13.043], [1.952, 5.903, 23.433], [6.556, 7.59, 18.66], [9.643, 2.402, 23.382], [8.84, 0.115, 17.669], [7.204, 5.897, 23.434], [1.945, 9.402, 23.437], [9.597, 7.654, 21.425], [8.348, 7.65, 23.012], [8.402, 8.472, 19.021], [5.761, 9.398, 21.912], [0.368, 2.347, 19.839], [8.349, 0.648, 23.014], [5.826, 6.136, 19.771], [6.874, 4.145, 21.622], [1.103, 1.009, 17.356], [7.829, 4.581, 18.534], [3.095, 0.65, 23.012], [4.347, 0.649, 21.427], [6.876, 0.646, 21.626], [1.259, 5.644, 17.885], [4.348, 7.648, 21.425], [3.095, 7.651, 23.009], [3.098, 4.151, 23.014], [8.412, 0.049, 19.676], [3.032, 9.842, 19.445], [0.254, 5.426, 19.676], [0.512, 5.903, 21.906], [4.687, 0.589, 19.138], [4.768, 8.245, 18.242], [5.762, 5.897, 21.911], [6.875, 7.65, 21.624], [4.347, 4.149, 21.429], [9.599, 0.65, 21.426], [9.9, 6.557, 17.283], [9.644, 5.902, 23.379], [0.878, 2.714, 16.454], [5.595, 2.423, 19.764], [3.077, 2.06, 19.717], [1.625, 7.654, 21.618], [1.626, 0.653, 21.621], [0.016, 9.902, 19.584], [5.76, 2.396, 21.912], [8.539, 5.25, 16.624], [0.509, 9.403, 21.907], [7.162, 6.661, 16.846], [1.562, 0.785, 19.21], [9.639, 9.403, 23.382], [0.512, 2.402, 21.909], [1.95, 2.402, 23.438], [8.184, 2.127, 19.385], [3.181, 5.538, 14.472], [6.286, 9.738, 19.753], [10.116, 2.251, 15.028], [4.386, 9.398, 23.38], [8.348, 4.147, 23.01], [4.392, 2.398, 23.386], [4.394, 5.902, 23.385], [7.197, 9.399, 23.445], [1.626, 4.152, 21.622], [2.896, 5.693, 19.46], [9.519, 3.819, 19.442], [9.598, 4.148, 21.424], [-0.425, 8.56, 17.848], [8.827, 4.679, 14.513], [5.848, 0.752, 12.725], [0.054, 8.356, 14.219], [5.267, 3.62, 15.144], [1.277, 7.772, 18.577], [1.263, 4.112, 13.169], [0.979, 4.92, 15.754], [5.132, 3.731, 17.723], [3.16, 7.473, 15.552], [7.269, 2.822, 13.443], [6.63, 7.962, 15.226], [2.514, 3.031, 15.182], [4.984, 7.054, 15.234], [6.468, 1.097, 17.668], [7.628, 0.819, 15.281], [7.208, 10.402, 13.596], [4.812, 3.76, 12.662], [5.466, 2.39, 13.531], [5.612, 9.459, 14.498], [6.83, 2.969, 18.254], [8.4, 2.741, 14.822], [1.623, 7.597, 14.573], [4.086, 2.736, 16.326], [-0.327, 3.944, 17.538]]}, "run_times": ["melt and quench of 2 cells with the learned potential PET-MAD, 64 runs (168 atoms): 2,288 to 5,323 s each on 4 vCPUs (AMD EPYC, Intel Xeon).", "r²SCAN relaxation, 128 runs (168 atoms): 71 to 881 s each on 16 vCPUs (AMD EPYC, Intel Xeon).", "HSE06 single point, 4 runs (168 atoms): 429 to 846 s each on 16 vCPUs (AMD EPYC, Intel Xeon)."]}